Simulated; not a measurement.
{"formula": "BiIn2GaS6", "space_group": "P2_1/m", "property": "electric field gradients and quadrupole couplings", "method": {"name": "r²SCAN+rVV10", "program": "dft", "known_error": "In our tests on 74 crystals, 83 quadrupole couplings of various elements lay typically 10% from the measured ones, and within 25% four times in five, though small ones can be far off."}, "notes": ["The gradients are for atoms at rest. Vzz is the tensor's principal value of largest size. A coupling is the size of eQVzz/h, for the isotope's tabulated quadrupole moment Q (Stone, IAEA, INDC(NDS)-0833, 2021, and for Bi arXiv:2503.19488). A site's number counts its element's sites in the structure's order. The gradients are calculated with harder PAW data than usual, which can change the gradients at elements other than Bi by about a tenth.", "Spin–orbit coupling is left out, which can move the gradients at and beside Bi and In. In our tests it moved some heavy elements' by next to nothing, and Bi's in Bi₂Se₃ by over half.", "The remaining notes are on the crystal's structure and ground state.", "Without spin–orbit coupling, the gap in r²SCAN+rVV10 of a compound of Pb, Bi or Po can be far wider than the real one, as it is in PbTe and Bi₂Te₃.", "With spin–orbit coupling a gap in r²SCAN+rVV10 is usually too narrow, so it needn't be nearer the real one than the gap without."], "caution": "Some of these results are doubtful; see the notes after them.", "structure": {"cell": {"a": 11.187, "b": 3.799, "c": 12.284, "beta": 116.81}, "sites": [["Bi", "2e", 0.0936, 0.25, 0.3881], ["In", "2e", 0.24, 0.25, 0.7764], ["In", "2e", 0.4498, 0.25, 0.3563], ["Ga", "2e", 0.6666, 0.25, 0.9059], ["S", "2e", 0.0108, 0.25, 0.7802], ["S", "2e", 0.2381, 0.25, 0.1308], ["S", "2e", 0.4584, 0.25, 0.7336], ["S", "2e", 0.6418, 0.25, 0.0769], ["S", "2e", 0.656, 0.25, 0.5687], ["S", "2e", 0.8593, 0.25, 0.396]], "relaxed_in": "r²SCAN+rVV10", "starting_structure": "a calculated one from the Materials Project"}, "values": {"sites": {"Bi": {"Vzz_1e21_V_per_m2": -22.7, "asymmetry": 0.75, "Vzz_axis": "at 55° to its shortest bond (to S)", "isotope": "209Bi", "quadrupole_coupling_size_MHz": 232, "highest_NQR_line_MHz": 36.8}, "In1": {"Vzz_1e21_V_per_m2": 4.84, "asymmetry": 0.25, "isotope": "115In", "quadrupole_coupling_size_MHz": 90.3, "highest_NQR_line_MHz": 15.0}, "In2": {"Vzz_1e21_V_per_m2": 1.43, "asymmetry": 0.2, "isotope": "115In", "quadrupole_coupling_size_MHz": 26.8, "highest_NQR_line_MHz": 4.45}, "Ga": {"Vzz_1e21_V_per_m2": 3.64, "asymmetry": 0.73, "isotope": "69Ga", "quadrupole_coupling_size_MHz": 15.1, "highest_NQR_line_MHz": 8.18}, "S1": {"Vzz_1e21_V_per_m2": -5.59, "asymmetry": 0.09, "isotope": "33S", "quadrupole_coupling_size_MHz": 9.38, "highest_NQR_line_MHz": 4.69}, "S2": {"Vzz_1e21_V_per_m2": 8.02, "asymmetry": 0.76, "isotope": "33S", "quadrupole_coupling_size_MHz": 13.5, "highest_NQR_line_MHz": 7.35}, "S3": {"Vzz_1e21_V_per_m2": 2.75, "asymmetry": 0.95, "isotope": "33S", "quadrupole_coupling_size_MHz": 4.61, "highest_NQR_line_MHz": 2.63}, "S4": {"Vzz_1e21_V_per_m2": -8.52, "asymmetry": 0.72, "isotope": "33S", "quadrupole_coupling_size_MHz": 14.3, "highest_NQR_line_MHz": 7.75}, "S5": {"Vzz_1e21_V_per_m2": -1.07, "asymmetry": 0.91, "isotope": "33S", "quadrupole_coupling_size_MHz": 1.79, "highest_NQR_line_MHz": 1.01}, "S6": {"Vzz_1e21_V_per_m2": 3.16, "asymmetry": 0.14, "isotope": "33S", "quadrupole_coupling_size_MHz": 5.3, "highest_NQR_line_MHz": 2.66}}}, "ground_state": {"method": "r²SCAN+rVV10", "program": "dft", "energy_above_hull_meV_per_atom": 0, "magnetic_order": "none"}, "notes_on_the_results": {"notes": ["By Löwdin's projections, Bi's p orbital along the axis of Vzz holds 0.77 electrons, and the two across it 0.70 each on average. These counts move charge from anions to cations, so they compare only between sites with like neighbours, and to about 0.03 electron. So small an imbalance says little about the gradient.", "Where the asymmetry is near 1, Vzz's sign and axis say little."]}, "run_times": {"this_property": ["r²SCAN+rVV10 single point with electric field gradients (20 atoms, 84 k-points, 800 eV cutoff): 55 s on 16 vCPUs (Intel Xeon).", "r²SCAN+rVV10 single point (20 atoms, 84 k-points): 25 s on 16 vCPUs (AMD EPYC).", "Together these used 21 vCPU-minutes."]}}